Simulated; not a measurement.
{"formula": "KI", "space_group": "Fm-3m", "property": "relaxed structure and ground state", "method": {"name": "HSEsol", "program": "dft", "in_general": "The crystal is relaxed with density functional theory in a plane-wave PAW code, using HSEsol, a hybrid of PBEsol with a quarter of exact exchange at short range, with spin. DFT starts from a learned potential's guess (PET-MAD or PET-OMat) where that lies near the starting structure, and from the starting structure too where the guess goes far. A few collinear magnetic orders are tried wherever a moment survives, and the relaxation keeps the starting symmetry unless such an order lowers it. All this is at 0 K, for perfectly ordered crystals, without zero-point energy, spin–orbit coupling, a Hubbard U or long-range dispersion forces. Here r²SCAN relaxes each crystal first and searches its magnetic orders. HSEsol then relaxes it again on a coarser k-mesh, and its energy is corrected to the usual mesh by the change that r²SCAN shows between the two. In HSE06, where we tested it, that leaves an error of about 2 meV per atom in an insulator, and up to 20 in a metal. Where both functionals give a crystal no moments and a gap of over 0.15 eV, and r²SCAN shows that the coarser mesh displaces its structure, that is corrected in the same way.", "caveats": ["Spin–orbit coupling, which is left out, may narrow this gap. In our tests on 207 iodides, pooled over methods from PBE and r²SCAN to hybrids and G₀W₀, it took 0.2 eV off the gap in the median, and up to 0.5.", "HSEsol keeps HSE06's screening length, which HSE06's authors chose partly by its agreement with 13 solids' measured band gaps, and this crystal may have been among them."]}, "values": {"volume_Å3_per_atom": 43.32, "density_g_per_cm3": 3.18, "formation_energy_eV_per_atom": -1.616, "band_gap_eV": 4.87, "least_direct_gap_eV": 4.87, "magnetic_order": "none"}, "structure": {"cell": {"a": 7.024}, "sites": [["K", "4a", 0, 0, 0], ["I", "4b", 0.5, 0.5, 0.5]], "relaxed_in": "HSEsol", "starting_structure": "a measured one from the Crystallography Open Database", "before_relaxation": {"space_group": "Fm-3m", "cell": {"a": 7.049}, "sites": [["K", "4a", 0, 0, 0], ["I", "4b", 0.5, 0.5, 0.5]]}}, "measured": ["Measured at an unlisted temperature: a = 7.066 Å (Wyckoff, Crystal Structures, volume 1, 1963; COD 9008654). The relaxed volume is 1.8% smaller.", "The calculation began from the structure of COD 9009735 (the Crystallography Open Database).", "That cell is probably in kX units, and so 0.2% too short, which makes its volume 0.6% too small."], "notes_on_the_results": {"notes": ["Relaxed KI: space group Fm-3m, 2 atoms in the primitive cell, 43.32 Å³ per atom, 3.18 g/cm³", "Neighbours: K has 6 I at 3.51 Å [KI₆ octahedron]. I has 6 K at 3.51 Å.", "Formation energy: −1.616 eV per atom, from bcc K (space group Im-3m) and solid I₂ (space group Cmce).", "Magnetism: no moments.", "r²SCAN had relaxed the crystal to 44.60 Å³ per atom.", "Band gap (HSEsol): 4.87 eV, direct, at Γ. Spin–orbit coupling, which is left out, may narrow this gap. In our tests on 207 iodides, pooled over methods from PBE and r²SCAN to hybrids and G₀W₀, it took 0.2 eV off the gap in the median, and up to 0.5. On this structure r²SCAN's gap is 4.66 eV, and direct."]}, "run_times": {"this_calculation": ["r²SCAN single point, 3 runs (2 atoms): from 1 s (3×3×3 k-mesh) to 5 s (5×5×5 k-mesh, spin-polarised) on 4 vCPUs (Intel Xeon), summing to 8 s.", "r²SCAN relaxation, 2 runs (2 atoms): 2 s (5×5×5 k-mesh, 4 steps) and 2 s (432 k-points, 2 steps) on 4 vCPUs (Intel Xeon).", "HSEsol relaxation (2 atoms, 3×3×3 k-mesh, 4 steps): 12 s on 16 vCPUs (Intel Xeon).", "r²SCAN single point with band energies, 2 runs (2 atoms, 5×5×5 k-mesh): 2 s (bands at 47 k-points) and 2 s (bands at 2 k-points) on 4 vCPUs (Intel Xeon).", "HSEsol single point (2 atoms, 4×4×4 k-mesh): 3 s on 16 vCPUs (Intel Xeon).", "Together these used 5.1 vCPU-minutes."]}}